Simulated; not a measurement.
{"property": "core-level binding energies and their shifts (XPS)", "surface": "hydroxylated wurtzite ZnO(0001), with 5.6 bridging OH per nm²", "species": "SiH2Cl2 (dichlorosilane), after a reaction on the surface. It is split into ClH2Si (bonded to the surface's O) and Cl (bonded to the surface's Zn). Within the adsorbate 1 Si–Cl bond opened. Within the slab 5 Zn–O and 1 O–H bonds opened and 1 O–H bond formed.", "structure_from": "r²SCAN+rVV10 in our DFT code relaxed it, after a search with a learned potential. That search was for the whole adsorbate and met this product on the way, so other products may lie lower, and the barrier to it wasn't calculated. In that functional it lies at -3.22 eV from the clean slab and the free adsorbate.", "series": ["Core levels of the products of the adsorption of the chlorosilanes on hydroxylated wurtzite ZnO(0001), with 5.6 bridging OH per nm², changing the number of Cl", "Core levels of the products of the adsorption of the disubstituted silanes, SiH2X2, on hydroxylated wurtzite ZnO(0001), with 5.6 bridging OH per nm², changing the group X", "Core levels of the products of the adsorption of SiH2Cl2 on hydroxylated (0001) faces of semiconductors, changing the compound", "Core levels of the products of the adsorption of SiH2Cl2 on hydroxylated crystalline oxides, changing the oxide"], "slab": "The slab was cut from the bulk crystal, with 4 bilayers, of which the lowest 2 are held. It has one OH for every two top Zn, at places that were sought with the learned potential PET-MAD and ranked in r²SCAN+rVV10. Its back has H on half of the O, which fills its bands. Here its cell has 14 H, 54 O, 48 Zn, Si and 2 Cl in all, on 1.08 nm², which makes 0.92 of the added species per nm². The slab is undoped, so the field of the crystal's spontaneous polarisation isn't screened by carriers.", "definition": "A binding energy is the energy that takes one electron out of that atom's core shell, with the other electrons relaxed and the nuclei held, as in the main line of an X-ray photoelectron spectrum (XPS). It counts from the clean face's vacuum level, with the substrate's own lines held where they are on the clean face, as spectra are aligned in practice. A measured spectrum counts from the sample's Fermi level, and so lies several eV lower, so it's the distances between the lines here, the substrate's included, that compare with one. A shift is this line less the other, so that a positive one is a higher binding energy. Its initial-state part is the change in the depth of the shell's Kohn–Sham level without a hole, and its final-state part is the rest, which is negative where the hole is better screened. Satellites, multiplets and vibrations are left out.", "method": "Plane-wave PAW DFT in VASP 6.6.1, in r²SCAN, HSE06 and PBEsol, all on that one structure, with a cutoff of 450 eV, real-space projectors, Gaussian smearing of 0.05 eV, the Γ point, and the Coulomb kernel cut off across the vacuum. The PAW files are H, O, Zn, Si_GW and Cl_GW. Each energy is the difference of two self-consistent total energies, with and without the hole (ΔSCF). The hole is spherical and has no spin, and the rest of the core is frozen. The runs have no spin. The electron leaves the slab. Our own classical correction turns the thin slab, with a hole in every cell, into a thick solid with one hole. It treats the hole as a charge in a layered dielectric (after Komsa and Pasquarello, Phys. Rev. Lett. 110, 095505, 2013), whose permittivity is the slab's own answer to a field in r²SCAN. With a hole the bands' fillings are held, with few or no empty bands, so VASP's warnings of too few bands and of their order are expected. The energy is minimised until a step gains under 3 meV, or for at most 16 steps (twice, if those still gain over 30), in PBEsol from the ground state's orbitals, and then in each other functional from the last one's. That aims at the state which grows out of the ground state, though where the hole pulls an empty level down, electrons can drift into it. Charges are Bader's, from critic2, and count the hole's own. They're only a rough guide to a shift, since a hole makes its atom's basin swell, and the border between two atoms of one element moves easily. So a species' gain of Bader electrons overstates what the hole draws from the slab, most of all where its atom is bonded to the surface. A bond here is a distance within about 0.4 Å of the sum of two covalent radii. For H that is 0.3 Å, so a line's fragment may be named without an H that bridges to the surface.", "scale": "The calculation gives only differences, so each functional is made to match one measured line of each element, which no shift depends on: Si 2p3/2 at 107.1 eV in SiH4 gas (our estimate from the 107.3 eV that Ozaki et al., 2016 give for Si 2p, which we take for the doublet's centre); Cl 2p3/2 at 207.39 eV in HCl gas (as given by Beach, 1985); Zn 2p3/2 at 1021.8 eV from the Fermi level in zinc (as given by the X-Ray Data Booklet), with HSE06 made to match r²SCAN on ZnMe2 gas instead; O 1s at 539.9 eV in H2O gas (as given by Ozaki et al., 2016). ", "known_errors": "Our lab check was on OH, water and small molecules on oxides, half of them on TiO₂. r²SCAN missed 14 measured shifts between two lines of one element in one sample by 0.30 eV on average, or 11% of their mean size (HSE06 by 0.31 eV and PBEsol by 0.29 eV), and by 1.1 at most, and had the right sign in 14 of the 14 of 0.2 eV or more. It missed 4 distances between lines of unlike elements by 0.34 eV on average, or 0.16% (HSE06 by 0.26 eV and PBEsol by 0.53 eV), and by 0.5 at most. That met our own marks. It had no case like this one, with such a species on this sort of substrate, so these values' errors may be larger. The scale of Zn is set in a metallic crystal, and carries over to other materials less well. On such scales r²SCAN's binding energies of gases were off from measurements by -0.1 to +0.1 eV for Sn, -1.2 to -0.3 eV for Ti, -1.1 to -0.3 eV for Cr, +0.3 to +0.4 eV for Fe and +0.2 to +0.9 eV for Co (at most 0.3%), and no other element was tested. A distance between such a line and another element's has that error too, and shifts between like compounds should be surer. On the molecules by which we chose the PAW files, r²SCAN's shifts differed on average from those of all-electron PySCF, whose whole core relaxes, by 0.18 eV for Si (7%; 6 molecules; 0.11 eV in the final-state part alone), 0.09 eV for Cl (3%; 7 molecules; 0.03 eV in the final-state part alone), 0.14 eV for Zn (6%; 3 molecules; 0.29 eV in the final-state part alone) and 0.03 eV for O (2%; 8 molecules; 0.05 eV in the final-state part alone). In tests on a few insulators and semiconductors, a line moved by 0.03 eV on average and 0.16 at most with the holes twice as far apart, at the same coverage (21 holes, in PBEsol); by 0.03 eV on average and 0.10 at most with a thicker slab (9 holes, in PBEsol); by 0.01 eV on average and 0.08 at most with a finer k-mesh (15 holes, in PBEsol); by 0.03 eV on average and 0.13 at most with a cutoff of 600 eV and exact projectors (9 holes, in r²SCAN). Between our thin slabs of one compound, the distance of the substrate's own lines from each other varies by up to about 0.4 eV (0.7 in SrTiO₃). No shift of a surface species from a free molecule was checked against measurements, and such a one also has the error of the face's vacuum level. The lines are for this coverage, and include the field of the species in the other cells. In three PBEsol tests outside metals, a quarter of the coverage moved a line by 0.14 to 0.37 eV, or 14 to 27% of the species' change to the vacuum level. A line also depends on its structure: bonds 0.02 Å shorter moved one molecule's Hf 4f by 0.22 eV.", "not_calculated": "The lines of 1 further sort of atom in or beside the species.", "substrate": {"about": "Its own lines are of a hole on one atom near the clean slab's middle, which is only 5 Å under its outermost atoms, moved by their initial-state shifts to the mean of that element's atoms there.", "doubt": "This polar slab has a field of its own, which tilted the inner levels by about 0.14 eV a bilayer in a PBEsol test of one ending. That lowers the top's lines against the substrate's own by roughly 0.2 eV, which isn't taken out, and can be most of a shift.", "binding_energy_eV": {"Zn 2p3/2": {"r²SCAN": 1024.07, "HSE06": 1024.06, "PBEsol": 1024.09}, "O 1s": {"r²SCAN": 533.28, "HSE06": 533.11, "PBEsol": 533.52}}, "standard_deviation_of_those_atoms'_levels_in_r²SCAN_eV": {"Zn": 0.13, "O": 0.07}, "electronic_permittivity_in_the_slab's_middle_in_r²SCAN": 4.5, "change_of_the_vacuum_level_from_the_clean_face's_in_r²SCAN_eV": 1.56}, "lines": [{"line": "Si 2p3/2", "atom": "Si1", "which_is": "Si in ClH2Si, bonded to 2 H and Cl, and to O of the surface", "atoms_like_it_with_itself": 1, "bond_lengths_ang": {"H": [1.48, 1.5], "Cl": [2.1], "surface O": [1.59]}, "height_over_the_clean_face's_outermost_heavy_atom_ang": 1.7, "binding_energy_eV": {"r²SCAN": 105.0, "HSE06": 105.04, "PBEsol": 104.87}, "shifts": [{"from": "free SiH2Cl2's Si bonded to 2 H and 2 Cl", "eV": {"r²SCAN": -3.85, "HSE06": -3.84, "PBEsol": -3.86}, "initial-state_part_in_r²SCAN_eV": -2.63, "final-state_part_in_r²SCAN_eV": -1.22}], "in_r²SCAN": {"bader_charge_without_and_with_the_hole_e": [2.85, 2.31], "species'_gain_of_bader_electrons_with_the_hole": 0.34, "correction_for_the_hole's_images_already_included_eV": 3.28}}, {"line": "Cl 2p3/2", "atom": "Cl2", "which_is": "Cl, bonded to Zn of the surface", "atoms_like_it_with_itself": 1, "bond_lengths_ang": {"surface Zn": [2.38]}, "height_over_the_clean_face's_outermost_heavy_atom_ang": 0.6, "binding_energy_eV": {"r²SCAN": 201.52, "HSE06": 201.46, "PBEsol": 201.58}, "shifts": [{"from": "free SiH2Cl2's Cl bonded to Si", "eV": {"r²SCAN": -4.93, "HSE06": -4.97, "PBEsol": -4.87}, "initial-state_part_in_r²SCAN_eV": -2.93, "final-state_part_in_r²SCAN_eV": -2.0}], "in_r²SCAN": {"bader_charge_without_and_with_the_hole_e": [-0.69, 0.01], "species'_gain_of_bader_electrons_with_the_hole": 0.27, "correction_for_the_hole's_images_already_included_eV": 3.03}}, {"line": "Cl 2p3/2", "atom": "Cl3", "which_is": "Cl in ClH2Si, bonded to Si", "atoms_like_it_with_itself": 1, "bond_lengths_ang": {"Si": [2.1]}, "height_over_the_clean_face's_outermost_heavy_atom_ang": 1.9, "binding_energy_eV": {"r²SCAN": 203.16, "HSE06": 203.13, "PBEsol": 203.12}, "shifts": [{"from": "free SiH2Cl2's Cl bonded to Si", "eV": {"r²SCAN": -3.3, "HSE06": -3.31, "PBEsol": -3.33}, "initial-state_part_in_r²SCAN_eV": -1.94, "final-state_part_in_r²SCAN_eV": -1.36}], "in_r²SCAN": {"bader_charge_without_and_with_the_hole_e": [-0.79, -0.01], "species'_gain_of_bader_electrons_with_the_hole": 0.16, "correction_for_the_hole's_images_already_included_eV": 3.33}}, {"line": "Zn 2p3/2", "atom": "Zn4", "which_is": "surface Zn bonded to 3 O, and to Cl of the species", "atoms_like_it_with_itself": 1, "bond_lengths_ang": {"O": [1.95, 1.95, 1.95], "species Cl": [2.38]}, "height_over_the_clean_face's_outermost_heavy_atom_ang": -1.3, "binding_energy_eV": {"r²SCAN": 1024.4, "HSE06": 1024.42, "PBEsol": 1024.37}, "shifts": [{"from": "the substrate's own line", "eV": {"r²SCAN": 0.33, "HSE06": 0.36, "PBEsol": 0.29}, "initial-state_part_in_r²SCAN_eV": 0.24, "final-state_part_in_r²SCAN_eV": 0.09}], "in_r²SCAN": {"bader_charge_without_and_with_the_hole_e": [1.25, 1.82], "correction_for_the_hole's_images_already_included_eV": 2.87}}, {"line": "O 1s", "atom": "O5", "which_is": "surface O bonded to Zn, and to Si of the species", "atoms_like_it_with_itself": 1, "bond_lengths_ang": {"Zn": [1.96], "species Si": [1.59]}, "hydrogen_bonds": ["accepted from O, 1.67 Å from the H"], "height_over_the_clean_face's_outermost_heavy_atom_ang": 0.6, "binding_energy_eV": {"r²SCAN": 533.96, "HSE06": 533.86, "PBEsol": 534.07}, "shifts": [{"from": "the substrate's own line", "eV": {"r²SCAN": 0.68, "HSE06": 0.75, "PBEsol": 0.54}, "initial-state_part_in_r²SCAN_eV": -0.28, "final-state_part_in_r²SCAN_eV": 0.96}], "in_r²SCAN": {"bader_charge_without_and_with_the_hole_e": [-1.5, -0.87], "correction_for_the_hole's_images_already_included_eV": 3.15}}, {"line": "O 1s", "atom": "O6", "which_is": "surface O bonded to 2 H and Zn", "atoms_like_it_with_itself": 1, "bond_lengths_ang": {"H": [0.99, 1.0], "Zn": [2.03]}, "hydrogen_bonds": ["donated to O, 1.67 Å from the H", "donated to O, 1.73 Å from the H"], "height_over_the_clean_face's_outermost_heavy_atom_ang": 0.6, "binding_energy_eV": {"r²SCAN": 535.88, "HSE06": 535.85, "PBEsol": 535.82}, "shifts": [{"from": "the substrate's own line", "eV": {"r²SCAN": 2.6, "HSE06": 2.73, "PBEsol": 2.3}, "initial-state_part_in_r²SCAN_eV": 0.81, "final-state_part_in_r²SCAN_eV": 1.79}], "in_r²SCAN": {"bader_charge_without_and_with_the_hole_e": [-1.35, -0.87], "correction_for_the_hole's_images_already_included_eV": 3.06}}, {"line": "Zn 2p3/2", "atom": "Zn7", "which_is": "surface Zn bonded to 4 O", "atoms_like_it_with_itself": 4, "bond_lengths_ang": {"O": [1.96, 1.98, 1.99, 2.01]}, "height_over_the_clean_face's_outermost_heavy_atom_ang": -1.2, "binding_energy_eV": {"r²SCAN": 1024.38, "HSE06": 1024.43, "PBEsol": 1024.35}, "shifts": [{"from": "the substrate's own line", "eV": {"r²SCAN": 0.31, "HSE06": 0.37, "PBEsol": 0.26}, "initial-state_part_in_r²SCAN_eV": 0.11, "final-state_part_in_r²SCAN_eV": 0.2}], "in_r²SCAN": {"bader_charge_without_and_with_the_hole_e": [1.3, 1.89], "range_of_the_like_atoms'_initial-state_shifts_from_this_one_eV": [-0.01, 0.23], "correction_for_the_hole's_images_already_included_eV": 2.89}}], "agreement_of_the_functionals": {"shifts_whose_sign_they_agree_on": 7, "shifts_whose_sign_they_disagree_on": 0, "their_mean_span": "0.14 eV, or 6% of the shifts' mean size"}, "clean_face's_top_atoms'_binding_energies_in_r²SCAN_eV": ["O bonded to H and 3 Zn, 0.0 Å deep: 534.63", "Zn bonded to 5 O, 1.1 Å deep: 1024.53", "Zn bonded to 4 O, 1.4 Å deep: 1024.38", "O bonded to 4 Zn, 1.7 Å deep: 533.29", "O bonded to 4 Zn, 2.1 Å deep: 533.06"], "structure": {"about": "In Å, with z along the outward normal. The atoms with lines are numbered, and the rest of the species and the slab's nearest atoms follow.", "cell_ang": [[11.174, 0.0, 0.0], [-5.587, 9.677, 0.0], [0.0, 0.0, 24.0]], "atoms": ["Si1 0.00 0.00 0.00", "Cl2 -3.65 -1.74 -1.06", "Cl3 2.03 0.49 0.24", "Zn4 -3.00 -0.54 -3.01", "O5 -0.67 1.02 -1.01", "O6 -2.60 2.83 -1.07", "Zn7 -0.18 1.07 -2.91", "H -0.58 0.02 1.36", "H 0.06 -1.40 -0.52", "H -2.16 3.72 -1.00", "H -1.89 2.16 -0.89", "O -4.84 -0.34 -3.61", "O -1.95 -2.04 -3.70", "O -2.03 1.04 -3.59", "O 0.75 2.77 -3.37", "O 0.81 -0.62 -3.36", "Zn -3.02 2.65 -3.05", "H -1.18 -3.58 -0.75", "Zn -0.17 -2.30 -2.93", "O -1.48 5.23 -1.50", "H -6.85 -0.54 -0.76", "Zn -2.85 -3.59 -2.88", "Zn -5.74 -1.95 -2.86", "O -1.09 -3.71 -1.69", "O -2.01 4.16 -3.77", "Zn -4.82 -0.47 -5.54", "Zn 0.79 -0.54 -5.41", "Zn 0.78 2.72 -5.42", "H 4.13 2.65 -0.72", "O -0.12 1.09 -6.09", "Zn -2.03 1.09 -5.56", "Zn -2.01 -2.11 -5.64", "O -2.97 -0.50 -6.23"]}, "run_times": ["the ground state of a slab in VASP, in PBEsol and then r²SCAN and then HSE06, with its answer to a field (119 atoms): 1,772 s on 16 vCPUs (Intel Xeon).", "a core hole of a slab in VASP, in PBEsol and then r²SCAN and then HSE06, 7 runs (119 atoms): 1,109 to 1,833 s each on 16 vCPUs (AMD EPYC, Intel Xeon)."]}